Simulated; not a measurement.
{"formula": "ScSeBr", "space_group": "Pmmn", "property": "electric field gradients and quadrupole couplings", "method": {"name": "r²SCAN+rVV10", "program": "dft", "known_error": "In our tests on 74 crystals, 83 quadrupole couplings of various elements lay typically 10% from the measured ones, and within 25% four times in five, though small ones can be far off."}, "notes": ["The gradients are for atoms at rest. Vzz is the tensor's principal value of largest size. A coupling is the size of eQVzz/h, for the isotope's tabulated quadrupole moment Q (Stone, IAEA, INDC(NDS)-0833, 2021).", "The remaining notes are on the crystal's structure and ground state.", "The gap in r²SCAN+rVV10 is typically 20 to 30% too narrow, by our tests."], "structure": {"origin_choice": 2, "cell": {"a": 3.82, "b": 5.36, "c": 7.816}, "sites": [["Sc", "2a", 0.25, 0.25, 0.1339], ["Se", "2b", 0.25, 0.75, 0.1093], ["Br", "2b", 0.25, 0.75, 0.6301]], "relaxed_in": "r²SCAN+rVV10", "starting_structure": "a calculated one, made by putting other elements into a structure from the Materials Project or the Crystallography Open Database and relaxing it with the learned potential PET-OMat"}, "values": {"sites": {"Sc": {"Vzz_1e21_V_per_m2": 1.1, "asymmetry": 0.03, "isotope": "45Sc", "quadrupole_coupling_size_MHz": 5.85, "highest_NQR_line_MHz": 1.25}, "Se": {"Vzz_1e21_V_per_m2": 3.28, "asymmetry": 0.39}, "Br": {"Vzz_1e21_V_per_m2": -11.6, "asymmetry": 0.24, "Vzz_axis": "along b", "isotope": "79Br", "quadrupole_coupling_size_MHz": 86.7, "highest_NQR_line_MHz": 43.8}}}, "ground_state": {"method": "r²SCAN+rVV10", "program": "dft", "energy_above_hull_meV_per_atom": 2, "magnetic_order": "none"}, "notes_on_the_results": {"notes": ["By Löwdin's projections, Br's p orbital along the axis of Vzz holds 1.87 electrons, and the two across it 1.77 each on average. These counts move charge from anions to cations, so they compare only between sites with like neighbours, and to about 0.03 electron. In our tests an imbalance of under 0.2 electron followed the gradient poorly."]}, "run_times": {"this_property": ["r²SCAN+rVV10 single point with electric field gradients (6 atoms, 240 k-points): 13 s on 4 vCPUs (Intel Xeon).", "r²SCAN+rVV10 single point (6 atoms, 240 k-points): 27 s on 4 vCPUs (Intel Xeon).", "Together these used 2.7 vCPU-minutes."]}}